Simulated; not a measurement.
{"formula": "Cs3U2O7", "space_group": "Cmcm", "property": "relaxed structure and formation energy", "method": {"name": "r²SCAN+U (U = 1 eV on uranium)", "program": "dft", "known_error": "On oxides and halides of Ce and uranium in our tests, it missed measured formation enthalpies by 0.04 eV per atom on average."}, "notes": ["A learned potential took the relaxation's first steps, and DFT finished it. No distortion of lower symmetry was looked for, except any that an order of spins or orbitals brings, so the crystal may be unstable against one.", "The values with spin–orbit coupling rest on a further run, with no atom moved and the spins started along c. All the others leave it out.", "The hull is built from a list of measured and predicted phases of these elements, in the same method. Most of those were relaxed by a learned potential and then loosely by DFT, which in a few left the potential's cell as it was.", "The energies of the metals with a U, and of O₂, F₂ and Cl₂, each have a shift that is fitted to measured formation enthalpies.", "A label such as Cs1 counts that element's sites, in the structure's order.", "The formation energy is relative to bcc Cs, uranium's fitted energy and O₂'s fitted energy.", "The moments on uranium are the spins alone, without the orbital moment, which opposes the spin and is usually as large or larger. The real moments on uranium, and their order, may be quite different, or they may vanish.", "Uranium has no stable isotope, so this crystal is radioactive.", "The formation energy isn't corrected for spin–orbit coupling.", "In our tests on UO₂, CeO₂ and CeF₃, the gap in r²SCAN+U was about 1 to 3 eV too narrow (against the measured gaps in Chen and Kaltsoyannis, J. Phys. Chem. C 126, 11426, 2022; Lukens et al., Chemical Science, 2023; and Itoh et al., Journal of Luminescence, 2009).", "With spin–orbit coupling a gap in r²SCAN+U is usually too narrow, so it needn't be nearer the real one than the gap without.", "r²SCAN+U can choose the wrong magnetic order, or give one to a crystal that really has none.", "With a U, an order of the f orbitals can distort a crystal far more than it really does."], "caution": "Some of these results are doubtful; see the notes after them.", "values": {"formation_energy_eV_per_atom": -2.897, "energy_above_hull_meV_per_atom": 25, "band_gap_eV": 1.51, "gap_is_direct": false, "least_direct_gap_eV": 1.55, "density_g_per_cm3": 7.09, "volume_Å3_per_atom": 19.25, "magnetic_order": "ferromagnetic", "kind_of_order_is_decided_in_this_method": true, "net_moment_μB_per_formula_unit": 1.0, "band_gap_with_spin_orbit_eV": 1.24, "dimensions_of_bonding": 3, "is_polar": false, "nearest_neighbours_Å": {"U–O": 1.92, "Cs–O": 3.11}, "neighbours": {"Cs1 and Cs3": "9 O at 3.13 to 3.28 Å", "Cs2": "12 O (4 at 3.11 and 8 at 3.13 Å) [CsO₁₂ cuboctahedron]", "U1": "6 O (1 at 1.96, 4 at 2.21 and 1 at 2.40 Å) [UO₆ octahedron, uneven bonds]", "U2": "6 O (1 at 1.92, 1 at 2.04 and 4 at 2.18 Å) [UO₆ octahedron, uneven bonds]", "O1 and O3": "1 U at 1.92 to 1.96 Å and 5 Cs at 3.13 to 3.28 Å", "O2": "2 U at 2.04 and 2.40 Å (180° apart) and 4 Cs at 3.11 Å", "O4": "2 U at 2.18 and 2.21 Å (179° apart) and 4 Cs (2 at 3.13, 1 at 3.23 and 1 at 3.24 Å)"}, "shortest_distances_of_other_pairs_Å": {"Cs–U": 3.8}, "lowest_mixture_of_other_formulas": [{"formula": "Cs2UO4", "space_group": "I4/mmm", "share_of_atoms": 0.583, "formation_energy_eV_per_atom": -2.807, "structure_is_from": "the Materials Project"}, {"formula": "CsUO3", "space_group": "Pm-3m", "share_of_atoms": 0.417, "formation_energy_eV_per_atom": -3.084, "structure_is_from": "the Materials Project"}], "energy_above_that_mixture_meV_per_atom": 25}, "structure": {"cell": {"a": 6.204, "b": 23.999, "c": 6.205}, "sites": [["Cs", "4c", 0, 0.0585, 0.25], ["Cs", "4c", 0, 0.2501, 0.25], ["Cs", "4c", 0, 0.4423, 0.25], ["U", "4c", 0, 0.6567, 0.25], ["U", "4c", 0, 0.8416, 0.25], ["O", "4c", 0, 0.5749, 0.25], ["O", "4c", 0, 0.7567, 0.25], ["O", "4c", 0, 0.9217, 0.25], ["O", "16h", 0.248, 0.1571, 0.5015]], "relaxed_in": "r²SCAN+U (U = 1 eV on uranium)", "before_relaxation": {"source": "a calculated one from the Alexandria database", "space_group": "I4/mmm", "cell": {"a": 4.409, "c": 24.236}, "sites": [["Cs", "2a", 0, 0, 0], ["Cs", "4e", 0, 0, 0.1904], ["U", "4e", 0, 0, 0.4092], ["O", "2b", 0, 0, 0.5], ["O", "4e", 0, 0, 0.3283], ["O", "8g", 0, 0.5, 0.0918]]}}, "notes_on_the_results": {"notes": ["The crystal's relaxation began in space group I4/mmm with 12 atoms in the primitive cell, and didn't keep that symmetry.", "Through its 6 O, each U shares corners with 5 U (U–O–U 179 to 180°). That count leaves out Cs.", "No other structure of this formula was found to lie lower.", "Occupations of the f shells' natural orbitals, out of 1 for each spin, with U = 1 eV on uranium: U1, majority 1.00, 0.25, 0.20 × 2, 0.09 × 2, 0.07 and minority 0.19, 0.16 × 2, 0.09 × 2, 0.07, 0.00; U2, 0.39, 0.24 × 2, 0.15 × 2, 0.11, 0.00 in both spins. These 5f orbitals are found without spin–orbit coupling, which would mix them, so the real states are combinations of them.", "The electrons with a U may settle in several states, and this is the lowest that a search found in this cell. The orbitals with a U have less symmetry than the starting structure, and the atoms were free to follow.", "The band gap runs from the top of the valence bands at a point near k = (0.25, 0, 0.26) in the majority spin to the bottom of the conduction bands at the zone-boundary point k = (0, 1, 0) in the other. The least direct gap within one spin lies at a point near k = (0.27, 1, 0). Here k is in the reciprocal axes of the conventional cell."]}, "run_times": {"relaxation_and_ground_state": ["The learned potential PET-OMat, first guess at the structure, which DFT may not use (12 atoms): 7 s on 4 vCPUs (Intel Xeon).", "r²SCAN+U single point, 13 runs: from 25 s (12 atoms, 128 k-points, light settings) to 3.9 min (12 atoms, 100 k-points, spin-polarised, light settings) on 4 vCPUs (Intel Xeon), summing to 18 min.", "r²SCAN+U single point, 10 runs (spin-polarised): from 11 s (24 atoms, 64 k-points, light settings) to 2.6 min (24 atoms, 225 k-points) on 16 vCPUs, summing to 10 min.", "r²SCAN+U search for the lowest filling of the orbitals, 2 runs (spin-polarised, light settings): 71 s (24 atoms, 9 k-points) and 2.7 min (12 atoms, 25 k-points) on 4 vCPUs (Intel Xeon).", "r²SCAN+U relaxation, 3 runs (spin-polarised): from 2.0 min (12 atoms, 243 k-points, 7 steps) to 3.2 min (24 atoms, 48 k-points, 7 steps) on 16 vCPUs, summing to 7.7 min.", "r²SCAN+U single point with band energies, 3 runs (24 atoms, spin-polarised): from 64 s (20 k-points, bands at 18 k-points) to 2.7 min (100 k-points, bands at 32 k-points) on 16 vCPUs (Intel Xeon), summing to 6.4 min.", "r²SCAN+U+SOC single point with band energies, 2 runs (24 atoms, 20 k-points): 7.5 min (bands at 18 k-points) and 33 min (with a search for the band edges over many further k-points) on 16 vCPUs (Intel Xeon).", "Together these used 19 vCPU-hours."]}}